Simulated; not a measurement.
{"material": "amorphous Hf₅₀La₃₉Si₁₁ oxynitride with 26% N", "nominal_atomic_percent": {"Hf": 19.25, "La": 15.02, "N": 15.99, "O": 45.51, "Si": 4.24}, "how_its_cells_were_made": "The learned potential PET-MAD-S 1.6 cooled 6 melts of about 100 atoms (starting temperature 4200 to 4500 K) at 97 to 280 K/ps, with its pressure corrected to DFT's, to 45% of their starting temperature, and then to 300 K in a few ps. VASP, in r²SCAN+rVV10 without spin, then relaxed each glass's atoms and volume at 0 K. Springs kept the hot anions from pairing. So fast a quench leaves more disorder than a real glass has, and the composition may really crystallise or unmix.", "cell": "Number 4 of 6. One cell's values scatter about the glass's.", "atoms_in_the_cell": {"Hf": 19, "La": 16, "N": 16, "O": 46, "Si": 4}, "structure": {"method": "A learned potential's quench, last relaxed in r²SCAN+rVV10 by our DFT code.", "cubic_cell_side_angstrom": 11.457, "positions_angstrom": {"Hf": [[6.14, 10.94, 3.93], [5.43, 1.27, 6.81], [5.96, 11.07, 9.93], [2.86, 6.67, 6.79], [4.28, 4.02, 8.16], [11.37, 5.51, 0.98], [6.12, 4.42, 10.58], [7.72, 2.26, 4.27], [4.7, 10.05, 1.09], [8.3, 10.97, 8.15], [4.63, 4.22, 4.33], [7.96, 2.67, 8.55], [3.72, 10.05, 7.44], [10.04, 2.18, 6.47], [2.2, 9.84, 10.27], [2.06, 5.65, 3.46], [10.83, 6.85, 4.6], [3.81, 4.22, 0.96], [0.11, 0.25, 8.55]], "La": [[4.37, 8.06, 4.14], [0.27, 4.95, 7.52], [10.97, 2.95, 3.31], [8.08, 4.62, 2.06], [8.58, 8.24, 2.33], [10.76, 10.56, 4.9], [2.18, 2.0, 6.5], [2.43, 6.47, 10.24], [5.74, 7.61, 9.29], [8.45, 0.3, 0.88], [2.96, 1.63, 10.31], [10.38, 8.91, 10.55], [7.97, 5.35, 5.87], [9.36, 5.45, 9.86], [2.98, 0.83, 3.15], [1.1, 9.29, 1.96]], "N": [[5.87, 0.53, 0.38], [4.81, 5.96, 11.43], [3.95, 0.16, 6.05], [1.15, 8.33, 11.22], [9.56, 1.14, 8.22], [8.5, 9.4, 6.69], [6.0, 9.81, 7.82], [4.34, 5.53, 2.63], [4.4, 10.42, 3.12], [6.05, 3.48, 0.97], [2.84, 10.6, 0.63], [0.08, 5.49, 3.09], [3.73, 2.17, 1.34], [3.4, 8.5, 6.24], [6.76, 0.97, 8.49], [4.0, 3.82, 10.22]], "O": [[6.33, 4.01, 8.45], [7.97, 2.82, 6.36], [0.81, 0.04, 3.35], [8.57, 2.03, 2.42], [4.19, 6.08, 8.29], [10.09, 5.89, 6.18], [2.74, 3.53, 3.95], [9.65, 7.47, 8.51], [5.87, 1.51, 3.01], [1.35, 6.16, 5.37], [4.14, 5.83, 5.3], [4.65, 8.11, 1.67], [6.65, 4.05, 4.05], [0.14, 3.2, 5.76], [4.91, 3.1, 6.06], [9.17, 3.81, 4.22], [2.52, 4.27, 7.21], [1.96, 5.06, 1.17], [10.95, 8.42, 6.15], [6.75, 7.29, 6.86], [8.86, 6.59, 3.95], [6.78, 6.63, 1.93], [6.35, 9.24, 5.05], [3.95, 2.0, 8.16], [1.13, 1.96, 8.72], [9.6, 3.87, 7.99], [9.77, 6.76, 0.67], [0.37, 10.96, 10.4], [0.19, 5.37, 10.38], [1.85, 10.61, 8.21], [8.15, 10.54, 10.07], [9.84, 9.9, 1.08], [6.82, 0.73, 5.37], [7.45, 10.4, 2.57], [2.21, 7.61, 3.17], [10.3, 3.91, 1.18], [7.26, 6.08, 10.31], [10.72, 8.61, 3.49], [4.03, 11.13, 9.51], [10.36, 9.93, 8.28], [5.83, 9.33, 10.95], [8.05, 3.43, 10.4], [0.13, 0.62, 6.47], [3.45, 8.54, 9.35], [9.53, 1.19, 4.8], [1.44, 6.78, 8.17]], "Si": [[5.46, 1.91, 1.37], [6.86, 8.89, 6.6], [9.88, 8.61, 7.36], [5.2, 6.58, 1.49]]}}, "density": {"method": "The volume that VASP's r²SCAN+rVV10 gave after the learned potential's quench.", "known_error": "It was 4% from the measured density (root mean square) in 45 oxide glasses and dense films.", "g_per_cm3": 7.38}, "thermal_conductivity": {"method": "Calculated by the harmonic theory of Allen and Feldman, in r²SCAN+rVV10 without spin, by our plane-wave PAW DFT code. That relaxed the cell's atoms again at its volume, to 0.003 eV/Å, and found its force constants by perturbation theory, at 500 eV and Γ. They were interpolated to 4×4×4 wavevectors, with the long-ranged forces of the Born charges. A mode's diffusivity sums its couplings to the others by the heat flux, and we gave that sum's delta function a Gaussian's standard deviation of 0.99 meV, which is four spacings of the lower half of the modes. The modes have Bose–Einstein statistics, and the structure is frozen at every temperature. Anharmonicity, the long free paths of sound waves, any electrons' heat and a film's interfaces are left out.", "known_error": "It usually reads low, and it failed its check on films. For about 55 bulk oxide glasses at room temperature, it gave a median 0.8 of the measured value, and 0.65 to 1.1 for eight in ten. About a quarter of those were measured as diffusivities, which we multiplied by our own heat capacities. For 19 oxide and nitride films the median was 0.8 too, but that range was 0.5 to 1.6, and it predicted the changes between one laboratory's films no better than assuming none. In–Zn and In–Ga–Zn oxides read 0.45 to 0.75, and no oxide of Hf or Zr could be checked. Other temperatures are nearly unchecked, and the cold values can be much lower still, as Si₃N₄'s was at 100 K.", "at_300_k_w_per_m_k": 0.661, "along_x_y_and_z_at_300_k_w_per_m_k": [0.669, 0.664, 0.649], "by_temperature_w_per_m_k": {"100 K": 0.353, "150 K": 0.47, "200 K": 0.556, "250 K": 0.617, "300 K": 0.661, "400 K": 0.715, "500 K": 0.744, "600 K": 0.762}}, "dielectric_response": {"method": "Perturbation theory in r²SCAN+rVV10 by our DFT code, on a shifted 2×2×2 mesh, with the ions' part from the harmonic modes at Γ. One soft mode can dominate that part in a cell.", "known_error": "These weren't themselves checked against measurements. In 356 oxide cells both constants were a median 2% above those of a method in VASP, whose static constant erred by about 25% against measured oxides. That one was 1.6 to 1.8 times too high for five of nine films with much La or Zr, and only 0.4 to 0.6 of the four highest measured constants, those of Nb₂O₅, SrTa₂O₆, LaLuO₃ and a bismuth borate.", "electronic_dielectric_constant": 4.64, "static_dielectric_constant": 21.1, "mean_born_charges_e": {"Hf": 4.56, "La": 4.16, "N": -3.01, "O": -2.57, "Si": 3.31}}, "notes_on_the_results": {"remarks": ["1 of the 6 melts showed Bragg peaks at first, and ended amorphous only when cooled again, faster."]}, "run_times": ["r²SCAN+rVV10 relaxation, perturbation theory with a field and Allen–Feldman sums in our DFT code (101 atoms): 866 s on 16 vCPUs (AMD EPYC)."]}